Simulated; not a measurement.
{"formula": "Hf4C2S", "space_group": "R-3m", "property": "magnetic moments under pressure", "method": {"name": "r²SCAN, from cells of slightly less and more volume with the shape and atoms relaxed, at 0 K", "program": "dft", "known_error": "In our tests of r²SCAN on three strongly magnetic metals, the net moment's fall with pressure was within 12% of the measured one in two of them, but three times too small in YFe₂, and in 29 crystals whose d ln m/d ln V was 1 or more, another meta-GGA found no magnetic order in half, and typically differed by a factor of two in the rest."}, "notes": ["The values leave out spin–orbit coupling."], "caution": "Some of these results are doubtful; see the notes after them.", "values": {"log_moment_slope_with_log_volume": null, "hydrostatic_bulk_modulus_GPa": 165}, "structure": {"cell": {"a": 3.345, "c": 33.751}, "sites": [["Hf", "6c", 0, 0, 0.1271], ["Hf", "6c", 0, 0, 0.2789], ["C", "6c", 0, 0, 0.4218], ["S", "3a", 0, 0, 0]], "relaxed_in": "r²SCAN", "starting_structure": "a calculated one from the Alexandria database"}, "ground_state": {"method": "r²SCAN", "program": "dft", "energy_above_hull_meV_per_atom": 39, "magnetic_order": "ferromagnetic", "kind_of_order_is_decided_in_this_method": false}, "notes_on_the_results": {"notes": ["With 2% less and more volume (steps of 0.02 in ln V), and the shape and atoms relaxed, in the same magnetic order, the pressure changes by +3.43 and −3.17 GPa, which is a bulk modulus of 165 GPa. Each 1% of volume changes a by 0.33% and c by 0.33%.", "The integral of the spin density's size, which is 0.06 μB per atom, changes by −3.34% when squeezed and by −0.06% when stretched. Those make no single slope, as where the spin state changes. The squeezed side alone gives a d ln m/d ln V of 1.67 and the stretched side −0.03, and neither counts as a result.", "Its elastic constants didn't settle whether the structure is mechanically stable, and these results are for it with its symmetry kept.", "The remaining notes are on the crystal's structure and ground state.", "The magnetic order is undecided, since a rougher run with opposed spins, which are slight within the atomic spheres, ended near or below parallel spins and wasn't followed up. DFT often gives a metal weak moments that the real one lacks, so this one's may not be real."]}, "run_times": {"this_property": ["r²SCAN relaxation in a fixed cell, 7 runs (7 atoms, 1,024 k-points, spin-polarised): from 13 s to 49 s (both of those: 4 steps) on 16 vCPUs, summing to 4.1 min."]}}